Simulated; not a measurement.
{"material": "A free film of monoclinic (P2₁/c) Hf0.5Zr0.5O2 with (011) faces, 8 layers of cations thick, at its crystal's own lattice, with 3 × (H2O taken up) on each face of the cell", "series": ["A free film of monoclinic (P2₁/c) Hf0.5Zr0.5O2 with (011) faces, 8 layers of cations thick, at its crystal's own lattice, with both faces ended alike. What changes is the ending.", "A free film of a compound in the phase monoclinic (P2₁/c) with (011) faces, 8 layers of cations thick, at its crystal's own lattice, with 3 × (H2O taken up) on each face of the cell. What changes is the compound.", "A free film of monoclinic (P2₁/c) Hf0.5Zr0.5O2 with (011) faces, 8 layers of cations thick, at its crystal's own lattice, with n × (H2O taken up) on each face of the cell. What changes is the number n.", "A free film of Hf0.5Zr0.5O2 with faces that come from the fluorite cube's {110}, 8 layers of cations thick, at its crystal's own lattice, with 3 × (H2O taken up) on each face of the cell. What changes is the phase and its face."], "method": "Plane-wave PAW DFT in VASP 6.6.1, with static nuclei and a 600 eV cutoff, on a neutral periodic film of Zr8Hf8O38H12 with 14 Å of vacuum and a dipole correction. It was cut from the crystal's r²SCAN+rVV10 structure (indexed on a cell of 5.107, 5.209 and 5.268 Å at 90.0°, 99.2° and 90.0°), with a face of 5.107 × 7.409 Å at 83.5°. Hf and Zr fill alternate planes, which cross the film. Energies are on a 3×1 k-mesh that is shifted off Γ. Levels are on a 2×2 one with Γ, which can miss a band's edge, and so are HSE06's energies, as differences from r²SCAN+rVV10's. One-shot HSE06 is HSE06's energy and levels on r²SCAN+rVV10's orbitals, without self-consistency. There is no vibrational energy, substrate or electrode. The learned potential PET-MAD, with an electrostatic term of ours, relaxed 1269 arrangements of a face on 1 cut of the crystal, with the inside held, and then 48 whole films. With its steps, r²SCAN+rVV10 relaxed 3 structures, and this is the lowest that keeps the phase. The others ended +0.05 and +0.18 eV from it. No larger cell was searched, and no other phase unless the film fell into it. Every atom was free, with no symmetry. The other functionals' values are single points on that structure and on its crystal's. By our own marks, a film keeps its phase if at most a twentieth of its middle layers' bonds break, as few are new, and as vectors they lie within 0.42 Å of the crystal's on average. A bond that moves by over 1.2 Å counts as broken.", "known_errors": ["r²SCAN+rVV10's adsorption energies of water, with no vibrations, against 10 heats measured on oxides' powders: 39% off on average (our mark is 25%), and 10 are too large in size; the changes between them are 59% off (mark 50%), and 26 of 33 go the right way. This missed our marks.", "r²SCAN+rVV10's adsorption energies of water and ammonia, with no vibrations, against 6 from thermal desorption off single faces of TiO2 and MgO: 24% off on average (our mark is 25%), and 5 are too large in size; the changes between them are 40% off (mark 50%), and 6 of 6 go the right way. This met our marks.", "r²SCAN+rVV10's surface energies with water, against 7 measured on powders: 62% off on average (our mark is 25%), and 0 are too large in size; the changes between them are 92% off (mark 50%), and 13 of 17 go the right way. This missed our marks.", "The crystals' ionisation energies in HSE06, one-shot or self-consistent, against 9 from photoemission on oxides and GaN: 7% off on average (our mark is 10%), and 3 are too large in size; the changes between them are 71% off (mark 50%), and 24 of 27 go the right way. This missed our marks.", "A search with twice the effort, from another seed, found a lower form, by over 0.02 J/m², in 3 of 34 films with an ending or moved ions that keep their phase. The largest gain was 0.09 J/m², or 8% of their mean surface energy.", "The records give the forms so found, but a film with no such start may have missed as much.", "With hydrogen on the faces, the levels depend on which of several nearly tied arrangements is lowest. In 33 of our first 94 watered films with several forms, those within 0.1 eV of each other differed by over 0.5 eV in the vacuum's step, and by up to 1.9 eV, or 30% of an ionisation energy.", "In PBEsol, Quantum ESPRESSO's energies for each area differ from VASP's by 1.1% on average, in 82 of our bare films.", "On average over the 306 of our bare Hf0.5Zr0.5O2 films that had both, one-shot HSE06 differs from self-consistent HSE06 by 0.2% in the energy for each area, +0.05 eV (+0.6%) in the ionisation energy and +0.13 eV (+2.4%) in the gap."], "thickness_at_the_crystal's_density_nm": 1.47, "r²SCAN+rVV10_phase": "Of the 78 bonds that its middle has as cut, it has broken 0, and it has made 0 new. As vectors they lie 0.13 Å from the crystal's. The coordination there is 6.6. So it keeps its phase.", "energies": {"about": "The film's energy over that of its crystal and the gases, for the area of its two faces, so it's their mean. The cell takes up 6 H2O, as free molecules at 0 K.", "surface_energy_J_per_m2": {"r²SCAN+rVV10": -0.188, "r²SCAN": -0.235, "PBEsol": -0.259, "LDA": -0.538, "one-shot HSE06": -0.137}, "the_compound's_usual_phase": "monoclinic (P2₁/c)", "the_film's_energy_over_that_phase's_crystal_and_the_gases_meV_per_cation": {"r²SCAN+rVV10": -55.0, "r²SCAN": -69.0, "PBEsol": -76.0, "LDA": -157.8, "one-shot HSE06": -40.1}, "coverage": "7.98 × (H2O taken up) per nm²", "energy_of_the_change_from_the_bare_film_eV": {"for": "each (H2O taken up)", "r²SCAN+rVV10": -1.623, "r²SCAN": -1.487, "PBEsol": -1.422, "LDA": -1.795, "one-shot HSE06": -1.317, "methods_agree_on_the_sign": "yes"}}, "r²SCAN+rVV10_stress": {"about": "The film's stress beyond its crystal's, as the mean of its two faces. It's positive where a face would shrink, and x is along the cell's first axis.", "surface_stress_N_per_m": {"xx": 0.17, "yy": -0.03, "xy": 0.27}}, "levels_eV": {"the_top's_vacuum_over_the_bottom's": {"r²SCAN+rVV10": -0.05, "r²SCAN": -0.05, "PBEsol": -0.04, "LDA": -0.05}, "about_the_edges": "Against the vacuum beside each face. The film's own edges are its last filled and first empty levels, wherever in the film they lie. The crystal's edges are those of the bulk, placed by the mean potential at the middle layers' cations, so they leave out surface states and confinement.", "the_film's_own_edges": {"r²SCAN+rVV10": {"top": {"ionisation_energy": 5.96, "electron_affinity": 1.53}, "bottom": {"ionisation_energy": 6.01, "electron_affinity": 1.58}, "gap": 4.43}, "one-shot HSE06": {"top": {"ionisation_energy": 6.7, "electron_affinity": 1.07}, "bottom": {"ionisation_energy": 6.75, "electron_affinity": 1.12}, "gap": 5.63}}, "the_crystal's_edges": {"r²SCAN+rVV10": {"top": {"ionisation_energy": 5.91, "electron_affinity": 1.65}, "bottom": {"ionisation_energy": 5.96, "electron_affinity": 1.69}, "gap": 4.27}, "one-shot HSE06": {"top": {"ionisation_energy": 6.64, "electron_affinity": 1.2}, "bottom": {"ionisation_energy": 6.69, "electron_affinity": 1.24}, "gap": 5.45}}, "change_in_the_crystal's_ionisation_energy_from_the_bare_film_as_the_faces'_mean": {"r²SCAN+rVV10": -0.37, "one-shot HSE06": -0.37, "methods_agree_on_the_sign": "yes"}}, "r²SCAN+rVV10_structure": {"about": "Coordinations are Hoppe's effective ones, with their weighted bond lengths. An anion's charge is Bader's, with its hydrogens'. A face's anions are those down to 1.2 Å under its outer layer of cations.", "space_group_within_0.05_A": "P1", "its_cut_leaves_two_like_faces": true, "the_crystal": {"coordination": 6.7, "bond_A": 2.134, "bader_charge_e": 2.66, "anions": ["4 O on 3 cations at 2.09 Å, -1.31 e", "4 O on 4 cations at 2.20 Å, -1.36 e"]}, "layers_of_cations_from_the_top": {"coordination": [6.6, 6.4, 6.6, 6.6, 6.6, 6.6, 6.4, 6.6], "bond_A": [2.133, 2.12, 2.13, 2.127, 2.128, 2.13, 2.122, 2.131], "bader_charge_e": [2.69, 2.66, 2.66, 2.66, 2.66, 2.66, 2.66, 2.69]}, "spacings_between_them_A": [1.603, 2.108, 1.581, 2.125, 1.581, 2.11, 1.608], "their_changes_from_the_crystal's_percent": [4.2, -1.6, 2.8, -0.8, 2.8, -1.5, 4.6], "each_face's_anions_and_any_foreign_ones_inside": {"top": ["3 O on 3 cations at 2.08 Å, -1.30 e", "2 OH on 1 cation at 2.10 Å, -0.70 e", "1 OH on 2 cations at 2.15 Å, -0.69 e", "1 OH on 3 cations at 2.30 Å, -0.71 e", "1 OH2 on 1 cation at 2.31 Å, +0.00 e"], "bottom": ["3 O on 3 cations at 2.08 Å, -1.30 e", "2 OH on 1 cation at 2.10 Å, -0.70 e", "1 OH on 2 cations at 2.16 Å, -0.69 e", "1 OH on 3 cations at 2.29 Å, -0.71 e", "1 OH2 on 1 cation at 2.33 Å, +0.00 e"]}, "cell_A": [[5.107, 0.0, 0.0], [0.842, 7.361, 0.0], [0.0, 0.0, 31.9]], "fractional_positions": {"H": "0.4056 0.9083 0.7803; 0.8000 0.3301 0.7771; 0.8418 0.6692 0.7624; 0.0363 0.8242 0.7584; 0.1111 0.4586 0.7327; 0.0131 0.0824 0.7300; 0.9137 0.4234 0.2716; 0.8086 0.0556 0.2684; 0.8893 0.6849 0.2416; 0.0805 0.8424 0.2383; 0.1302 0.1855 0.2250; 0.5234 0.5979 0.2197", "O": "0.8473 0.8014 0.7608; 0.7831 0.4192 0.7551; 0.3236 0.9159 0.7531; 0.2400 0.4992 0.7131; 0.8697 0.0973 0.7097; 0.7402 0.6304 0.6914; 0.4089 0.1451 0.6820; 0.2756 0.8269 0.6701; 0.9074 0.3468 0.6480; 0.8149 0.8888 0.6417; 0.4188 0.4625 0.6373; 0.3350 0.0169 0.5955; 0.9460 0.6122 0.5921; 0.8558 0.1412 0.5843; 0.4815 0.6602 0.5639; 0.3653 0.3365 0.5538; 0.9928 0.8632 0.5317; 0.8948 0.3880 0.5265; 0.5106 0.9826 0.5205; 0.4113 0.5258 0.4799; 0.0317 0.1215 0.4755; 0.9325 0.6504 0.4693; 0.5658 0.1702 0.4471; 0.4489 0.8464 0.4372; 0.0692 0.3724 0.4166; 0.9803 0.8969 0.4099; 0.5866 0.4920 0.4048; 0.5045 0.0467 0.3633; 0.1102 0.6215 0.3602; 0.0172 0.1663 0.3529; 0.6546 0.6801 0.3303; 0.5195 0.3631 0.3193; 0.1874 0.8810 0.3097; 0.0546 0.4110 0.2924; 0.6799 0.0117 0.2874; 0.1456 0.0960 0.2469; 0.6065 0.5900 0.2468; 0.0775 0.7100 0.2393", "Hf": "0.5904 0.8917 0.7034; 0.0723 0.6166 0.6548; 0.6719 0.4124 0.5888; 0.1592 0.1282 0.5384; 0.7584 0.9236 0.4717; 0.2379 0.6370 0.4230; 0.8312 0.4325 0.3568; 0.3128 0.1439 0.3054", "Zr": "0.6131 0.3678 0.6962; 0.0958 0.0788 0.6443; 0.6877 0.8735 0.5782; 0.1686 0.5869 0.5294; 0.7665 0.3821 0.4629; 0.2550 0.0981 0.4125; 0.8546 0.8929 0.3464; 0.3381 0.6184 0.2970"}}, "run_times": ["a crystal's r²SCAN+rVV10 relaxation in VASP, with steps from PET-MAD, 5 runs (12 to 24 atoms): 246 to 776 s each on 16 vCPUs (AMD EPYC, Intel Xeon).", "a search of the faces with the learned potential PET-MAD, 5 runs (48 to 66 atoms): 185 to 647 s each on 16 vCPUs (AMD EPYC, Intel Xeon).", "a film's r²SCAN+rVV10 relaxation in VASP, with steps from PET-MAD, 4 runs (48 to 66 atoms): 394 to 1,115 s each on 16 vCPUs (AMD EPYC).", "relaxations with the learned potential PET-MAD, 3 runs (48 to 66 atoms): 29 to 43 s each on 8 vCPUs (AMD EPYC, Intel Xeon).", "a film's single points in VASP, in r²SCAN+rVV10, r²SCAN, PBEsol and the LDA, with Bader's charges by critic2, 2 runs (48 to 66 atoms): 848 to 1,043 s each on 16 vCPUs (AMD EPYC, Intel Xeon).", "a film's one-shot HSE06 single point in VASP, after one in r²SCAN+rVV10, 2 runs (48 to 66 atoms): 749 to 1,808 s each on 16 vCPUs (AMD EPYC).", "a crystal's single points in VASP, in r²SCAN+rVV10, r²SCAN, PBEsol and the LDA, with Bader's charges by critic2 (12 atoms): 194 s on 8 vCPUs (Intel Xeon).", "a crystal's one-shot HSE06 single point in VASP, after one in r²SCAN+rVV10, 2 runs (12 atoms): 210 to 284 s each on 8 vCPUs (AMD EPYC).", "a crystal's single points in VASP, in r²SCAN+rVV10, r²SCAN, PBEsol and the LDA, with Bader's charges by critic2 (12 atoms): 322 s on 16 vCPUs (AMD EPYC).", "a film's HSE06 single point in VASP, after one in r²SCAN+rVV10 (48 atoms): 6,863 s on 32 vCPUs (AMD EPYC).", "a crystal's HSE06 single point in VASP, after one in r²SCAN+rVV10 (12 atoms): 754 s on 32 vCPUs (Intel Xeon).", "a molecule's r²SCAN+rVV10 relaxation in VASP, and its single points in the other functionals (3 atoms): 457 s on 16 vCPUs (AMD EPYC)."]}